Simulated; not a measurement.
{"formula": "CuZn2AlSe4", "space_group": "I-42m", "property": "Seebeck coefficient against doping and temperature", "of": {"carriers": "holes"}, "method": {"name": "Boltzmann equation at a constant relaxation time, on r²SCAN's bands with spin–orbit coupling", "program": "The DFT code and BoltzTraP2 26.3.1"}, "notes": ["BoltzTraP2 interpolated the bands from 113 k-points that symmetry leaves distinct, and misses further points near the edges by about 1 meV.", "Each mass is that of one parabolic band with as many holes and the same conductivity or Seebeck coefficient.", "The values without an axis are for grains of all orientations side by side.", "While one sign of carrier conducts, the coefficient depends on how the relaxation time changes with energy, and not on its length. The second set of values has scattering in proportion to the density of states, which in doped crystals missed measurements by more, nearly always falling short, and sometimes had the wrong sign.", "Doping only moves the Fermi level in the static crystal's bands, which is crude at 10²¹ per cm³. Phonon drag and polarons are left out, and whether the crystal can be so doped or so heated isn't calculated.", "The remaining notes are on the crystal's structure and ground state.", "r²SCAN puts Cu's and Ag's filled d levels too high, so such a compound's gap is typically 0.6 to 1.1 eV too narrow, and can close."], "caution": "Some of these results are doubtful; see the notes after them.", "values": {"net_doping_per_cm3": [1e+18, 1e+19, 1e+20, 1e+21], "seebeck_coefficient_microvolt_per_K": {"300 K": [514, 324, 174, 86], "600 K": [683, 486, 299, 150], "900 K": [763, 566, 371, 193]}, "seebeck_coefficient_with_scattering_by_density_of_states_microvolt_per_K": {"300 K": [391, 202, 66, 16], "600 K": [538, 342, 162, 44], "900 K": [606, 432, 241, 85]}, "seebeck_coefficient_by_axis_microvolt_per_K": {"a": {"300 K": [535, 342, 182, 87], "600 K": [691, 494, 305, 153], "900 K": [769, 572, 376, 198]}, "c": {"300 K": [488, 299, 163, 84], "600 K": [670, 473, 290, 145], "900 K": [753, 555, 361, 184]}}, "conductivity_over_relaxation_time_1e18_per_ohm_m_s": {"300 K": [0.029, 0.28, 2.5, 19], "600 K": [0.021, 0.21, 2.0, 17], "900 K": [0.016, 0.16, 1.6, 14]}, "conductivity_over_relaxation_time_by_axis_1e18_per_ohm_m_s": {"a": {"300 K": [0.024, 0.24, 2.3, 18], "600 K": [0.02, 0.19, 1.9, 16], "900 K": [0.015, 0.15, 1.5, 13]}, "c": {"300 K": [0.039, 0.37, 2.8, 21], "600 K": [0.024, 0.24, 2.2, 18], "900 K": [0.017, 0.17, 1.7, 14]}}, "undoped_seebeck_coefficient_microvolt_per_K": {"900 K": -660}, "undoped_seebeck_coefficient_with_scattering_by_density_of_states_microvolt_per_K": {"900 K": -779}, "undoped_seebeck_coefficient_by_axis_microvolt_per_K": {"a": {"900 K": -667}, "c": {"900 K": -648}}, "undoped_conductivity_over_relaxation_time_1e18_per_ohm_m_s": {"900 K": 0.00093}, "undoped_conductivity_over_relaxation_time_by_axis_1e18_per_ohm_m_s": {"a": {"900 K": 0.00092}, "c": {"900 K": 0.00095}}, "undoped_carriers_of_each_sign_per_cm3": {"900 K": 5200000000000000.0}, "fermi_level_below_the_valence_band_top_eV": {"300 K": [-0.08, -0.02, 0.06, 0.18], "600 K": [-0.25, -0.13, 0.0, 0.15], "900 K": [-0.46, -0.28, -0.1, 0.1]}, "conductivity_mass_in_electron_masses": {"300 K": [0.97, 0.99, 1.1, 1.5], "600 K": [1.3, 1.3, 1.4, 1.7], "900 K": [1.8, 1.8, 1.8, 2.1]}, "seebeck_mass_in_electron_masses": {"300 K": [1.2, 1.2, 1.6, 3.0], "600 K": [2.2, 2.2, 2.4, 3.1], "900 K": [2.7, 2.7, 2.8, 3.0]}, "highest_power_factor_over_relaxation_time_1e10_W_per_m_K2_s": {"300 K": 14, "600 K": 38, "900 K": 51}, "doping_at_that_power_factor_per_cm3": {"300 K": 1e+21, "600 K": 1e+21, "900 K": 1e+21}, "seebeck_coefficient_at_that_power_factor_microvolt_per_K": {"300 K": 86, "600 K": 150, "900 K": 193}, "with_a_coefficient_of_at_least_100_microvolt_per_K": {"highest_power_factor_over_relaxation_time_1e10_W_per_m_K2_s": {"300 K": 13}, "doping_at_that_power_factor_per_cm3": {"300 K": 6e+20}, "seebeck_coefficient_at_that_power_factor_microvolt_per_K": {"300 K": 101}}, "gap_of_these_bands_eV": 1.44}, "structure": {"cell": {"a": 5.633, "c": 11.182}, "sites": [["Cu", "2a", 0, 0, 0], ["Zn", "4d", 0, 0.5, 0.25], ["Al", "2b", 0, 0, 0.5], ["Se", "8i", 0.2485, 0.2485, 0.3781]], "relaxed_in": "r²SCAN", "starting_structure": "a calculated one, made by putting other elements into a structure from the Materials Project or the Crystallography Open Database and relaxing it with the learned potential PET-OMat"}, "ground_state": {"method": "r²SCAN", "program": "dft", "energy_above_hull_meV_per_atom": 0, "magnetic_order": "none"}, "notes_on_the_results": {"notes": ["The bands have a gap of 1.44 eV, against a gap of 1.47 eV without spin–orbit coupling.", "Within 0.3 eV of their top, the valence bands have maxima at Γ (one valley), at Γ (one valley, 0.09 eV lower) and at Γ (one valley, 0.20 eV lower).", "At 900 K and light doping, the undoped crystal's own electrons and holes shrink the second set's values, which then hang on the gap.", "The undoped values hang on the gap, and the coefficient above all on the assumption that electrons and holes have the same relaxation time. At 900 K they hold only for a perfect crystal, since a real one's defects can outnumber so few carriers. At 900 K the coefficient can be tens of μV/K off, since the sums count no state over 18 kT from the Fermi level. At 300 and 600 K the gap is too wide for the sums to give them.", "The highest power factor is sought among the dopings of 10¹⁷ to 10²¹ per cm³ that give the coefficient the carriers' own sign, and leave the Fermi level within 0.5 eV of the gap. At 300, 600 and 900 K it is still rising at one of those limits. At 300 K its coefficient is under 100 μV/K in size, so the carriers' own conduction of heat would leave a poor thermoelectric."], "on_the_method": {"known_error": "In our only tests with gaps over 1 eV in r²SCAN, on three oxides and TiCoSb, whose gaps reach 2.2 eV, it fell short of all 14 measured coefficients, typically by a third."}}, "run_times": {"this_property": ["r²SCAN+SOC single point with band energies, 3 runs (8 atoms, 75 k-points): from 14 s (bands at 28 k-points) to 24 s (bands at 71 k-points) on 16 vCPUs (AMD EPYC), summing to 53 s.", "r²SCAN+SOC single point with band energies (8 atoms, 75 k-points, bands at 12 k-points): 37 s on 4 vCPUs (AMD EPYC).", "BoltzTraP2, band interpolation and Boltzmann transport (8 atoms, 14 bands, 113 irreducible k-points): 9 s on 4 vCPUs (AMD EPYC).", "BoltzTraP2, band interpolation and search for valleys (8 atoms, 14 bands, 113 irreducible k-points): 9 s on 4 vCPUs (AMD EPYC).", "Together these used 18 vCPU-minutes."]}}